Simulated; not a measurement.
{"formula": "AgSc5S8", "space_group": "F-43m", "property": "elastic stiffness", "method": {"name": "r²SCAN, from the stresses under strains of about 1% with the atoms relaxed, at 0 K", "program": "dft", "known_error": "In our tests of r²SCAN on semiconductors and insulators without moments, the bulk modulus was typically 6% from the measured one (167 crystals), and the shear modulus 4%, mostly too high (57)."}, "notes": ["The constants are the independent ones, in Voigt's notation.", "The first three moduli are a polycrystal's, as Hill's means of Reuss's and Voigt's bounds, and they give the sound speeds and the Debye temperature. The hydrostatic bulk modulus is a single crystal's, in the limit of zero pressure. The minimum conductivity is Cahill's estimate of what vibrations alone would carry in the same solid fully disordered, at high temperature, and isn't the crystal's.", "An elastically stable crystal can still have unstable vibrations.", "The remaining notes are on the crystal's structure and ground state.", "r²SCAN puts Cu's and Ag's filled d levels too high, so such a compound's gap is typically 0.6 to 1.1 eV too narrow, and can close."], "structure": {"cell": {"a": 10.731}, "sites": [["Ag", "4a", 0, 0, 0], ["Sc", "4c", 0.25, 0.25, 0.25], ["Sc", "16e", 0.6299, 0.6299, 0.6299], ["S", "16e", 0.3828, 0.3828, 0.3828], ["S", "16e", 0.8654, 0.8654, 0.8654]], "relaxed_in": "r²SCAN", "starting_structure": "a calculated one from the Alexandria database"}, "values": {"bulk_modulus_GPa": 76.0, "shear_modulus_GPa": 23.3, "young_modulus_GPa": 63.5, "poisson_ratio": 0.36, "elastically_stable": true, "elastic_constants_GPa": {"C11": 97.3, "C12": 65.3, "C44": 30.0}, "density_g_per_cm3": 3.17, "hydrostatic_bulk_modulus_GPa": 76.0, "bulk_modulus_bounds_GPa": [76.0, 76.0], "shear_modulus_bounds_GPa": [22.3, 24.4], "universal_anisotropy_index": 0.48, "bulk_over_shear_modulus": 3.26, "young_moduli_along_x_y_z_GPa": [44.9, 44.9, 44.9], "linear_compressibilities_along_x_y_z_per_TPa": [4.39, 4.39, 4.39], "longitudinal_sound_speed_km_per_s": 5.82, "transverse_sound_speed_km_per_s": 2.71, "mean_sound_speed_km_per_s": 3.06, "debye_temperature_K": 324, "minimum_lattice_thermal_conductivity_W_per_m_K": 0.8}, "ground_state": {"method": "r²SCAN", "program": "dft", "energy_above_hull_meV_per_atom": 31, "magnetic_order": "none"}, "run_times": {"this_property": ["r²SCAN relaxation in a fixed cell for the elastic constants, 2 runs (14 atoms, 4×4×4 k-mesh, 5 steps): 17 to 19 s each on 16 vCPUs (AMD EPYC).", "r²SCAN relaxation in a fixed cell for the elastic constants (14 atoms, 4×4×4 k-mesh, 3 steps): 20 s on 4 vCPUs (AMD EPYC).", "Together these used 11 vCPU-minutes."]}}